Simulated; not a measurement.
{"formula": "LiPb2Br4Cl", "space_group": "C2/m", "property": "refractive index and optical absorption", "method": {"name": "r²SCAN with spin–orbit coupling, by independent particles, with the shift that would give HSE06's gap without the coupling, and without excitons, local fields or phonons", "program": "dft", "known_error": "In our tests it missed 15 measured gaps of compounds of Tl, Pb or Bi by 0.4 eV on average, mostly too low, and eight refractive indices were 4% too high."}, "notes": ["Each transition is smeared by 0.1 eV, which limits how well an onset is placed.", "In our tests on five halides of Tl or Pb, HSE06's gap with the coupling was 0.4 to 1.0 eV narrower than the measured one.", "The remaining notes are on the crystal's structure and ground state.", "Without spin–orbit coupling, the gap in r²SCAN+rVV10 of a halide of Tl or Pb is typically about 10% too narrow.", "With spin–orbit coupling a gap in r²SCAN+rVV10 is usually too narrow, so it needn't be nearer the real one than the gap without."], "values": {"refractive_index_at_long_wavelengths": 2.32, "electronic_permittivity": 5.39, "refractive_index_at_589_nm": 2.47, "refractive_index_at_589_nm_by_polarisation": {"at 18° from a": 2.44, "at 42° from c": 2.46, "along b": 2.51}, "birefringence_at_long_wavelengths": 0.057, "birefringence_at_589_nm": 0.072, "abbe_number": 12, "onset_of_direct_absorption_at_1_per_μm_eV": 3.31, "onset_above_band_gap_eV": 0.22, "onset_of_direct_absorption_at_10_per_μm_eV": 3.69, "direct_absorption_at_589_nm_per_μm": 0, "efficiency_of_an_ideal_solar_cell_0.5_μm_thick_by_direct_absorption_percent": 2.0}, "structure": {"cell": {"a": 12.785, "b": 4.127, "c": 8.865, "beta": 114.58}, "sites": [["Li", "2a", 0, 0, 0], ["Pb", "4i", 0.1774, 0, 0.7063], ["Br", "4i", 0.1584, 0, 0.3138], ["Br", "4i", 0.3792, 0, 0.0606], ["Cl", "2d", 0, 0.5, 0.5]], "relaxed_in": "r²SCAN+rVV10", "starting_structure": "a calculated one from the Alexandria database"}, "ground_state": {"method": "r²SCAN+rVV10", "program": "dft", "energy_above_hull_meV_per_atom": 24, "magnetic_order": "none"}, "notes_on_the_results": {"notes": ["Every transition is moved up by 0.43 eV, which without the coupling would make the least direct gap 3.92 eV, as in HSE06. The coupling narrows r²SCAN's least direct gap by 0.63 eV, to 2.85 eV, which the shift makes 3.28 eV. It narrows r²SCAN's band gap by 0.64 eV, and the same change turns the 3.73 eV in HSE06 into 3.09 eV.", "Some polarisation reaches 1 per μm at 3.29 eV, and at 3.38 eV all of them do, a spread of 0.09 eV. The first polarisation lies nearly perpendicular to the bc plane and the last at 6° from c, 88° apart.", "Up to 10 eV, the mean ε₂, smoothed by 0.1 eV, has peaks of 8.2 at 4.5 eV and 8.4 at 5.9 eV.", "Sunlight (AM1.5G) offers 1.4 mA/cm² above the band gap of 3.09 eV, of which a film 500 nm thick on a mirror, with no reflection at its front, absorbs 0.8 by direct transitions. With only the radiative loss of a perfect absorber with that gap, a film's efficiency would be 2.0%.", "Without the coupling, by the same functional and shift, absorption would reach 1 per μm at 4.03 eV, which is 0.30 eV above its band gap of 3.73 eV; the spread between polarisations would be 0.37 eV; the index at 589 nm would be 2.36; the Abbe number would be 16.4; a film's efficiency would be 0.0%."]}, "run_times": {"this_property": ["r²SCAN single point, 2 runs (8 atoms): 6 s (48 k-points) and 9 s (189 k-points) on 4 vCPUs (Intel Xeon).", "r²SCAN single point with band energies, 2 runs (8 atoms, 48 k-points): 6 s (bands at 10 k-points) and 10 s (bands at 87 k-points) on 4 vCPUs (Intel Xeon).", "HSE06 single point with band energies (8 atoms, 30 k-points, bands at 6 k-points): 10 s on 16 vCPUs (Intel Xeon).", "r²SCAN+SOC single point with band energies (8 atoms, 48 k-points, with a search for the band edges over many further k-points): 7 s on 16 vCPUs (Intel Xeon).", "r²SCAN+SOC single point with independent-particle optics (8 atoms, 108 k-points, 2,916-point k-mesh for the optics, 144 bands): 10 min on 16 vCPUs (Intel Xeon).", "r²SCAN single point with independent-particle optics (8 atoms, 108 k-points, 2,916-point k-mesh for the optics, 72 bands): 53 s on 16 vCPUs (Intel Xeon).", "r²SCAN single point with independent-particle optics (8 atoms, 108 k-points, 72 bands, k·p interpolation between the k-points): 35 s on 4 vCPUs (Intel Xeon).", "Together these used 3.1 vCPU-hours."]}}